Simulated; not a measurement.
{"formula": "TiAg", "space_group": "P4/nmm", "property": "a structure, formation energy and energy above competing phases from up to four learned potentials", "method": {"name": "a look by learned potentials, starting from the crystal as relaxed in r²SCAN", "program": "UPET 0.3.1; MACE 0.3.16; ASE 3.30", "run_in": "the learned potential PET-MAD", "as_run": ["Learned potentials relaxed the crystal again, with its symmetry kept, so the structure and all values here come from their relaxations and not from DFT's. They give no moments and no gap. This is PET-MAD's structure."], "in_general": "Up to four learned potentials, and not DFT, relax the crystal, its elements and its likeliest competing phases: PET-MAD 1.6 and PET-OMATPES, which learned r²SCAN, and PET-OMat and MACE-MPA-0, which learned PBE. The first that suits it gives the values. None has dispersion or tells magnetic orders apart. For nine in ten dense, nonmagnetic crystals, volume was within 1% of r²SCAN's, and energy above competing phases within 25 meV per atom. ASE relaxes each structure, and our own scripts compare their energies. A gas is taken as a solid, with a fixed correction to r²SCAN's gas in the potentials that learned that functional."}, "notes": ["potential | learned from | space group | volume (Å³ per atom) | formation energy (eV per atom) | height above the lowest mixture (meV per atom)", "Fixed settings of the potentials' relaxations of a crystal and its competing phases, unless a run says otherwise: BFGS moves the atoms and the cell together, in steps of up to 0.15 Å, until the forces are under 0.003 eV/Å or ten energies in a row lie within 0.04 meV per atom. It stops after 300 steps, or fewer in a cell of over 20 atoms, and has then settled only if its energy moved by under 2 meV per atom in the last fifth of those steps."], "values": {"volume_in_a_learned_potential_at_its_own_relaxed_structure_in_Å³_per_atom": 17.23, "formation_energy_in_a_learned_potential_at_its_own_relaxed_structures_in_eV_per_atom": -0.063, "energy_above_competing_phases_in_a_learned_potential_at_its_own_relaxed_structures_in_meV_per_atom": -8}, "structure": {"origin_choice": 2, "cell": {"a": 2.898, "c": 8.16}, "sites": [["Ti", "2c", 0.25, 0.25, 0.1158], ["Ag", "2c", 0.25, 0.25, 0.6273]], "relaxed_in": "r²SCAN", "starting_structure": "a calculated one from the Materials Project"}, "notes_on_the_results": {"notes": ["Learned potentials relaxed the crystal again, with its symmetry kept, so the structure and all values here come from their relaxations and not from DFT's. They give no moments and no gap. This is PET-MAD's structure.", "Relaxed TiAg: space group P4/nmm, 4 atoms in the primitive cell, 17.23 Å³ per atom, 7.51 g/cm³", "{\"group\": \"P4/nmm\", \"origin\": 2, \"cell\": {\"a\": 2.931, \"c\": 8.019}, \"sites\": [[\"Ti\", \"2c\", 0.25, 0.25, 0.1167], [\"Ag\", \"2c\", 0.25, 0.25, 0.6272]]}", "Neighbours: Ti has 8 Ti (4 at 2.79 and 4 at 2.93 Å) and 4 Ag at 2.92 Å [cuboctahedron]. Ag has 8 Ag (4 at 2.91 and 4 at 2.93 Å) and 4 Ti at 2.92 Å [cuboctahedron].", "PET-MAD | r²SCAN | P4/nmm | 17.23 | −0.063 | −8", "PET-OMATPES | r²SCAN | P4/nmm | 17.15 | −0.060 | −5", "PET-OMat | PBE | P4/nmm | 17.48 | −0.064 | 0", "MACE-MPA-0 | PBE | P4/nmm | 17.59 | −0.065 | −5", "Each potential's energies are on its own scale. It relaxed the elements too, and the listed phases that were likeliest to compete: 5 compounds of other formulas. In PET-MAD the energy above these competing phases is −8 meV per atom, which is the height above the mixture.", "In PET-MAD and MACE-MPA-0, the lowest mixture is 70% Ti₄Ag₃ (structure by analogy, space group I4/mmm) and 30% TiAg₂ (from Alexandria, space group P4/nmm), by atoms. In PET-OMATPES, it is 88% Ti₄Ag₃ (structure by analogy, space group I4/mmm) and 12% elemental Ag (space group Fm-3m), by atoms. In PET-OMat, it is 50% Ti₂Ag (from the Materials Project, space group I4/mmm) and 50% TiAg₂ (from Alexandria, space group P4/nmm), by atoms.", "Relaxing the crystal took 12 steps in PET-MAD, 10 steps in PET-OMATPES (from PET-MAD's result), 13 steps in PET-OMat and 11 steps in MACE-MPA-0."]}, "run_times": {"this_calculation": ["The learned potentials MACE-MPA-0, PET-MAD, PET-OMat and PET-OMATPES, relaxation in each, 10 runs: from 17 s (4 atoms) to 41 s (2 atoms) on 4 vCPUs, summing to 5.0 min."]}}